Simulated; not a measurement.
{"property": "migration barrier of a dopant or an impurity", "host": "Al2O3", "host_structure": "corundum", "guest": "S", "defect": "interstitial S", "charge": 2, "unpaired_electrons": 0, "choice_of_charge": "A rough first look in r²SCAN tried the charges +2, 0 and −2. This one was taken as the lowest of those over part of the gap. It needn't be the stable one at a given Fermi level.", "definition": "The highest point of the lowest path that was found on which the guest can travel without end in at least one direction, counted from the defect's lowest form (a form is a relaxed local minimum), at a fixed charge and spin. As for diffusion in equilibrium, the path needn't pass through that form, though a guest that starts there has to get out of it first. The guest may take a host atom's site while that atom stays beside it (within 3.3 Å for the lowest form, unless the path has a lower one, and about 4.7 Å on the way, or 0.3 Å more in the larger cell). It leaves out the energy to form the defect, and any trapping at others.", "method": "Plane-wave PAW DFT in our DFT code, on the host's r²SCAN lattice, with the supercell fixed and all atoms free. Forms were relaxed from many starts and joined by climbing-image elastic bands, in r²SCAN at 420 eV, in 80 sites with one mean-value k-point. The search then went on from its low forms and hops in 270 sites with the Γ point. In all it took 127 relaxations and 122 bands in r²SCAN. r²SCAN's barrier is from single points on the deciding structures, at 520 eV with one mean-value k-point. HSE06's adds to each of those the change from r²SCAN to HSE06 in the 80-site cell, where both relaxed the forms and the bands. HSE06 had no search of its own. The barrier has no spin polarisation. Single points at 420 eV, with the searches' k-points, then tested the lowest form and the highest saddle against r²SCAN's triplet and, if that lay under 2.5 eV above, against a start with opposite spins. Warnings about magnetism can come from those. A charged cell has a uniform background, and no correction, which would nearly cancel in a barrier. There is no zero-point, thermal, spin–orbit or added dispersion term.", "known_errors": "Against measured barriers of interstitials, r²SCAN missed 13 in covalent semiconductors, mostly silicon, by 0.11 eV on average (at worst 0.75 too low); 5 of H, Li and He in TiO₂, SnO₂ and In₂O₃ by 0.42 eV on average (at worst 1.15 too low); and 10 loosely measured ones, most in nitrides, by 0.43 eV on average (at worst 1.15 too low). HSE06 did about as well. None was of a halogen or in HfO₂, ZrO₂ or Al₂O₃, and a measured barrier can include trapping or be along a harder direction. The search can miss a lower form or path. A second one, with other random starts and twice the effort, moved 3 of 97 barriers by over 0.1 eV. VASP, on the same structures, came within 0.02 eV of 18 r²SCAN barriers of closed-shell defects in hosts with a gap, on average, and 0.11 at worst.", "migration_barrier_eV": {"r2SCAN": 2.35, "HSE06": 2.26}, "r2SCAN_barrier_is_for_travel": "in all three dimensions", "directions": {"about": "These are r²SCAN's as relaxed, and those by extent count from form A. Directions and planes are in the conventional cell, and stand for their equivalents, which together may span more dimensions than one path does. All but the lowest had a lighter search, and so are upper bounds.", "r2SCAN_barriers_by_extent_of_travel_eV": {"in all three dimensions": 2.36}}, "path": {"about": "Structures and energies here are r²SCAN's as relaxed, before the final single points, and energies count from form A. A letter stands for all of a form's copies by symmetry, and a hop may be taken either way. Up to five of the lowest forms are listed, with those on the path. Other atoms than those named may lie well off their sites.", "forms": {"A": {"r2SCAN_energy_eV": 0.0, "is": "S between the sites, with a displaced Al atom 2.5 Å from it. Nearest to the guest are 3 O at 1.76 to 1.77 Å."}, "B": {"r2SCAN_energy_eV": 1.04, "is": "S between the sites, with a displaced Al atom 2.4 Å from it. Nearest to the guest are 2 O at 1.58 to 1.65 Å and 1 O at 2.04 Å."}, "C": {"r2SCAN_energy_eV": 1.45, "is": "S between the sites, with a displaced Al atom 2.2 Å from it. Nearest to the guest are 2 O at 1.54 to 1.64 Å."}, "D": {"r2SCAN_energy_eV": 1.67, "is": "S between the sites. Nearest to the guest are 2 O at 1.64 to 1.67 Å and 1 Al at 2.04 Å."}, "E": {"r2SCAN_energy_eV": 1.74, "is": "S between the sites, with a displaced Al atom 2.4 Å from it. Nearest to the guest are 2 O at 1.64 to 1.68 Å and 1 O at 2.03 Å."}}, "hops": [{"hop": 1, "between": ["A", "B"], "largest_moves": "S by 1.3 Å and Al by 1.0 Å", "r2SCAN_energies_along_it_eV": [0.0, 0.01, 0.09, 0.91, 2.22, 1.72, 1.04]}, {"hop": 2, "between": ["B", "C"], "largest_moves": "Al by 1.3 Å and S by 1.1 Å", "r2SCAN_energies_along_it_eV": [1.04, 1.65, 2.13, 2.24, 1.92, 1.45]}, {"hop": 3, "between": ["B", "C"], "largest_moves": "Al by 1.6 Å and S by 0.6 Å", "r2SCAN_energies_along_it_eV": [1.04, 1.52, 2.36, 1.82, 1.45], "is_the_highest": true}], "a_sequence_of_hops_that_repeats": [1, 2, 3, 1, 1, 2, 3, 1], "at_the_highest_saddle": "Nearest to the guest are 2 O at 1.63 Å and 1 O at 1.97 Å."}, "r2SCAN_as_relaxed_by_sites_in_the_supercell_eV": {"80": 2.27, "270": 2.36, "80, for the larger cell's form and saddle": 2.27}, "structures": {"about": "The cells are the host's r²SCAN ones. The atoms are those within 4.5 Å of the guest, in Å from it, as r²SCAN relaxed them. The saddle needn't lie beside the lowest form.", "space_group": "R-3c (167)", "conventional_cell_ang": [[4.759, 0.0, 0.0], [-2.379, 4.121, 0.0], [0.0, 0.0, 12.995]], "supercell_ang": [[-7.138, -12.364, 0.0], [-7.138, 12.364, 0.0], [0.0, -8.242, -12.995]], "lowest_form": ["S 0.00 0.00 0.00", "O -0.89 1.52 -0.09", "O 1.76 0.01 -0.09", "O -0.88 -1.53 -0.09", "Al 0.00 0.00 -2.21", "Al 0.00 0.00 2.49", "O 0.78 1.56 2.12", "O -1.74 -0.11 2.12", "O 0.96 -1.46 2.12", "O 0.96 1.44 -2.34", "O -1.73 0.11 -2.34", "O 0.77 -1.56 -2.34", "Al 0.00 2.83 0.79", "Al 2.45 -1.42 0.78", "Al -2.46 -1.42 0.78", "Al -2.47 1.42 -0.99", "Al 2.46 1.42 -0.99", "Al 0.00 -2.85 -0.99", "O 1.64 2.85 -0.11", "O -3.29 0.00 -0.11", "O 1.65 -2.85 -0.11", "O -1.46 2.79 2.11", "O 3.14 -0.13 2.11", "O -1.69 -2.66 2.11", "O -1.68 2.65 -2.31", "O 3.13 0.13 -2.31", "O -1.46 -2.78 -2.32", "Al 2.46 1.40 2.90", "Al -2.44 1.43 2.90", "Al -0.02 -2.83 2.90", "Al -0.02 2.81 -3.15", "Al -2.43 -1.43 -3.15", "Al 2.45 -1.39 -3.15", "O -0.93 4.16 -0.10", "O 4.07 -1.28 -0.10", "O -3.14 -2.89 -0.10", "O -3.14 2.89 -0.12", "O 4.07 1.27 -0.12", "O -0.93 -4.17 -0.12", "O 1.55 0.08 4.13", "O -0.70 -1.39 4.13", "O -0.85 1.30 4.13", "Al 0.03 2.81 3.41", "Al -2.45 -1.38 3.41", "Al 2.42 -1.44 3.41"], "highest_saddle": ["S 0.00 0.00 0.00", "O -0.07 0.56 -1.53", "O -1.18 0.60 0.95", "O 1.02 -0.83 1.47", "Al 1.99 0.62 0.47", "Al -0.98 -1.47 -1.22", "O 1.10 2.09 1.18", "O 2.45 -0.69 -0.99", "O -1.29 -2.12 1.16", "Al -0.51 -0.96 2.54", "O 0.32 -2.55 -1.06", "O -2.50 -0.70 -1.15", "Al -0.55 2.03 2.05", "Al -0.75 2.09 -2.07", "Al 1.76 0.59 -2.43", "Al -3.08 0.57 0.16", "O -2.32 1.83 -1.13", "O 2.43 1.78 -1.03", "O 0.12 0.66 3.30", "Al 1.89 -2.22 -1.91", "O 1.05 -0.94 -3.22", "O 0.11 3.40 -1.08", "Al 1.88 -2.29 2.04", "Al -0.54 -3.60 0.38", "Al 1.76 3.32 -0.21", "O -1.46 0.71 -3.40", "O 3.56 0.44 1.17", "O -1.50 3.30 1.11", "O -1.37 -2.07 -2.97", "O 0.82 1.95 -3.29", "Al -3.07 0.57 -2.50", "O -2.21 -0.92 3.24", "O 1.10 -3.72 1.15", "O 0.36 -2.28 3.36", "O -3.87 -0.81 1.08", "O -2.02 -3.44 -1.05", "Al -2.95 -2.20 1.93", "O 3.47 -2.10 1.12", "Al -0.59 -0.78 -4.14", "Al 4.19 -0.86 -0.20", "O -2.04 1.92 3.25", "O -3.69 2.02 1.09", "O 2.59 -0.98 3.36", "Al -3.19 -2.25 -1.99", "Al -0.49 -3.72 -2.39", "Al -2.99 3.31 -0.23"]}, "warnings_in_any_run_including_those_set_aside": {"cutoff_below_recommended": "The cutoff of 420 eV is below the recommended 500 eV.", "neb_end_point": "The first end point is at least 0.400 eV higher than another geometry on the same side of the energy maximum, so the barrier from this end point is underestimated.", "lost_moment": "An atom or the cell lost its initial magnetic moment."}, "run_times": ["a first look at one charge, with several r²SCAN relaxations side by side, in our DFT code (81 atoms): 143 s on 16 vCPUs (AMD EPYC).", "a stretch of the search, which is many r²SCAN relaxations and elastic bands, in our DFT code, 3 runs (81 to 271 atoms): 617 to 6,837 s each on 16 vCPUs (AMD EPYC).", "r²SCAN single point, in our DFT code, 2 runs (81 atoms): 13 to 20 s each on 16 vCPUs (AMD EPYC).", "r²SCAN single point, at the higher cutoff and on the finer mesh, in our DFT code, 7 runs (271 atoms): 40 to 65 s each on 16 vCPUs (AMD EPYC).", "relaxations in r²SCAN and then in HSE06, in our DFT code (81 atoms): 41 s on 16 vCPUs (AMD EPYC).", "elastic bands in r²SCAN and then in HSE06, with their ends' relaxations, in our DFT code, 6 runs (81 atoms): 172 to 226 s each on 16 vCPUs (AMD EPYC).", "HSE06 single point, in our DFT code (81 atoms): 30 s on 16 vCPUs (AMD EPYC).", "r²SCAN single points that test a closed shell against spin-polarised states, in our DFT code, 2 runs (81 to 271 atoms): 45 to 126 s each on 16 vCPUs (AMD EPYC).", "r²SCAN and HSE06 single points that test a closed shell against spin-polarised states, in our DFT code (81 atoms): 118 s on 16 vCPUs (AMD EPYC)."]}